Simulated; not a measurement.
{"formula": "NaSr2BiO", "space_group": "P4/mmm", "property": "band gap", "method": {"name": "HSE06, without phonons or spin–orbit coupling, but for the values that name the coupling", "program": "dft", "known_error": "In our tests on 56 compounds of Tl, Pb or Bi, HSE06 without spin–orbit coupling missed the measured gap by 0.5 eV on average, and was usually too wide."}, "notes": ["The change that spin–orbit coupling makes to the gap is from HSE06 made self-consistent with it.", "The gap with the coupling is the one to compare with measurement.", "In our tests on 16 gaps under 4 eV, HSE06 with the coupling was 0.2 eV narrower than measured on average, and it can be 1 eV narrower in an ionic crystal.", "The remaining notes are on the crystal's structure and ground state.", "The ground state's two gaps alone don't show whether spin–orbit coupling has inverted the bands."], "caution": "Some of these results are doubtful; see the notes after them.", "values": {"band_gap_eV": 0.89, "gap_type": "direct", "valence_top_at": "Γ", "conduction_bottom_at": "Γ", "least_direct_gap_eV": 0.89, "band_gap_with_spin_orbit_eV": 0.4, "least_direct_gap_with_spin_orbit_eV": 0.4}, "structure": {"cell": {"a": 5.087, "c": 4.819}, "sites": [["Na", "1a", 0, 0, 0], ["Sr", "2e", 0, 0.5, 0.5], ["Bi", "1c", 0.5, 0.5, 0], ["O", "1b", 0, 0, 0.5]], "relaxed_in": "r²SCAN+rVV10", "starting_structure": "a calculated one from the Alexandria database"}, "ground_state": {"method": "r²SCAN+rVV10", "program": "dft", "energy_above_hull_meV_per_atom": 21, "band_gap_eV": 0.68, "band_gap_with_spin_orbit_eV": 0.25, "magnetic_order": "none"}, "notes_on_the_results": {"notes": ["In so narrow a gap the coupling may have inverted the bands, which this calculation doesn't check."]}, "run_times": {"this_property": ["HSE06 single point (5 atoms, 128 k-points): 6 s on 16 vCPUs (Intel Xeon).", "HSE06+SOC single point (5 atoms, 128 k-points): 44 s on 16 vCPUs (Intel Xeon).", "HSE06+SOC single point with band energies (5 atoms, 128 k-points, bands at 3 k-points): 1.9 min on 16 vCPUs (Intel Xeon).", "Together these used 43 vCPU-minutes."]}}